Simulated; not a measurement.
{"formula": "Ba3Cu2Al2F16", "space_group": "P2_1", "property": "band gap and magnetic moments under pressure", "method": {"name": "r²SCAN, from cells of slightly less and more volume with the shape and atoms relaxed, at 0 K", "program": "dft", "known_error": "In our tests of r²SCAN on nine mostly stiff crystals without moments, the gap's dE/d ln V was on average 1.0 eV from the measured one and its dE/dP 7 meV per GPa, though a soft crystal's error per GPa can be many times that, and those tests say nothing of a magnet's slopes."}, "notes": ["The remaining notes are on the crystal's structure and ground state.", "r²SCAN can choose the wrong magnetic order, or give one to a crystal that really has none."], "caution": "Some of these results are doubtful; see the notes after them.", "values": {"gap_slope_with_pressure_meV_per_GPa": -16.3, "gap_slope_with_log_volume_eV": 1.03, "least_direct_gap_slope_with_log_volume_eV": 1.03, "log_moment_slope_with_log_volume": 0.02, "hydrostatic_bulk_modulus_GPa": 63.1}, "structure": {"cell": {"a": 7.342, "b": 5.305, "c": 15.983, "beta": 96.51}, "sites": [["Ba", "2a", 0.165, 0, 0.1146], ["Ba", "2a", 0.2532, 0.0716, 0.53], ["Ba", "2a", 0.3111, 0.019, 0.8163], ["Cu", "2a", 0.2157, 0.5481, 0.3047], ["Cu", "2a", 0.4375, 0.0726, 0.3291], ["Al", "2a", 0.0804, 0.5816, 0.6593], ["Al", "2a", 0.33, 0.5256, 0.9755], ["F", "2a", 0.0337, 0.3868, 0.3663], ["F", "2a", 0.0518, 0.6318, 0.2099], ["F", "2a", 0.0571, 0.6328, 0.7675], ["F", "2a", 0.1022, 0.56, 0.5464], ["F", "2a", 0.1379, 0.9282, 0.3623], ["F", "2a", 0.1435, 0.7358, 0.9471], ["F", "2a", 0.1851, 0.2585, 0.956], ["F", "2a", 0.2089, 0.2995, 0.678], ["F", "2a", 0.2925, 0.7644, 0.6707], ["F", "2a", 0.3015, 0.5362, 0.0841], ["F", "2a", 0.367, 0.2534, 0.2307], ["F", "2a", 0.3893, 0.3945, 0.3894], ["F", "2a", 0.4001, 0.5148, 0.8727], ["F", "2a", 0.4057, 0.7614, 0.2632], ["F", "2a", 0.4699, 0.8206, 0.9925], ["F", "2a", 0.4997, 0.4195, 0.5674]], "relaxed_in": "r²SCAN", "starting_structure": "a measured one from the Crystallography Open Database"}, "ground_state": {"method": "r²SCAN", "program": "dft", "energy_above_hull_meV_per_atom": 0, "band_gap_eV": 1.7, "magnetic_order": "ferrimagnetic"}, "notes_on_the_results": {"notes": ["With 2% less and more volume (steps of 0.02 in ln V), and the shape and atoms relaxed, in the same magnetic order, the pressure changes by +1.34 and −1.19 GPa, which is a bulk modulus of 63.1 GPa. Each 1% of volume changes a by 0.37%, b by 0.29% and c by 0.35%, and the angles too.", "The r²SCAN gap changes by −19 meV when squeezed and by +22 meV when stretched, so dE/d ln V is 1.03 eV and dE/dP is −16.3 meV per GPa.", "The gap stays direct, so the least direct gap has nearly the same slope.", "The integral of the spin density's size, which is 0.09 μB per atom, changes by −0.04% when squeezed and by +0.04% when stretched, so d ln m/d ln V is 0.02.", "Its elastic constants didn't settle whether the structure is mechanically stable, and these results are for it with its symmetry kept.", "The remaining notes are on the crystal's structure and ground state.", "Its opposed Cu moments are equal, as in an antiferromagnet, and it counts as ferrimagnetic only because no symmetry relates their sites.", "Without a U, the gap in r²SCAN of a compound with moments on an open d shell can be several times too narrow."]}, "run_times": {"this_property": ["r²SCAN relaxation in a fixed cell, 7 runs (46 atoms, 60 k-points, spin-polarised): from 3.6 min (4 steps) to 7.1 min (7 steps) on 16 vCPUs (AMD EPYC), summing to 35 min.", "r²SCAN single point with band energies, 3 runs (46 atoms, 60 k-points, spin-polarised): from 2.5 min (bands at 38 k-points) to 2.7 min (bands at 37 k-points) on 16 vCPUs (AMD EPYC), summing to 7.8 min.", "Together these used 11 vCPU-hours."]}}